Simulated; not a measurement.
{"formula": "FeRh5Pt2", "space_group": "I4/mmm", "property": "altermagnetism and spin splitting", "method": {"name": "r²SCAN", "program": "dft", "known_error": "Its classing of a given order agreed with a second analysis for all 137 antiferromagnets in our tests, so it is as sure as the calculated order and structure."}, "notes": ["The values leave out spin–orbit coupling.", "The remaining notes are on the crystal's structure and ground state.", "r²SCAN puts the magnetic metals Cr, Fe and Co too low in energy beside many of their compounds, so one that has been made can seem unstable, most of all where that element is among its competing phases.", "r²SCAN can give a metal moments that are too large, or that the real one lacks, and can choose the wrong order."], "values": {"is_altermagnet": false, "largest_spin_moment_within_a_sphere_μB": 3.39}, "structure": {"cell": {"a": 3.82, "c": 15.352}, "sites": [["Fe", "2a", 0, 0, 0], ["Rh", "2b", 0, 0, 0.5], ["Rh", "8g", 0, 0.5, 0.1201], ["Pt", "4e", 0, 0, 0.2517]], "relaxed_in": "r²SCAN", "starting_structure": "a calculated one from the Alexandria database"}, "ground_state": {"method": "r²SCAN", "program": "dft", "energy_above_hull_meV_per_atom": 53, "magnetic_order": "antiferromagnetic"}, "notes_on_the_results": {"notes": ["In the calculated order, spins are parallel out to 7.64 Å, and opposed in all of the Fe–Fe pairs at 8.14 Å and in none at 8.54 Å. The real crystal's pattern can be another.", "It isn't an altermagnet, since a translation takes one spin's atoms to the other's, which makes the two spins' bands the same at every k-point. None of the orders that were searched is one."]}}